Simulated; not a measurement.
{"formula": "Sr3SnTe4", "space_group": "P4/mmm", "property": "Seebeck coefficient against doping and temperature", "of": {"carriers": "electrons"}, "method": {"name": "Boltzmann equation at a constant relaxation time, on r²SCAN's bands with spin–orbit coupling and without rVV10", "program": "The DFT code and BoltzTraP2 26.3.1", "known_error": "In our tests on 18 doped crystals with gaps under 1 eV in r²SCAN, it missed 76 measured coefficients by 24 μV/K in the median, and nine in ten by under 100. Our checks add no k-points between the lines that a note describes, so a value can occasionally be off by several times what they show, above all where many bands cross near an edge, as in a supercell."}, "notes": ["Each mass is that of one parabolic band with as many electrons and the same conductivity or Seebeck coefficient. Those are of the electrons alone, and count the undoped crystal's own among them.", "While one sign of carrier conducts, the coefficient depends on how the relaxation time changes with energy, and not on its length. The second set of values has scattering in proportion to the density of states, which in doped crystals missed measurements by more, nearly always falling short, and sometimes had the wrong sign.", "Doping only moves the Fermi level in the static crystal's bands, which is crude at 10²¹ per cm³. Phonon drag and polarons are left out, and whether the crystal can be so doped or so heated isn't calculated.", "The remaining notes are on the crystal's structure and ground state.", "Without spin–orbit coupling, a narrow gap in r²SCAN+rVV10 of a compound of Sb, Te, Hg or Tl can be too wide as well as too narrow.", "With spin–orbit coupling a gap in r²SCAN+rVV10 is usually too narrow, so it needn't be nearer the real one than the gap without."], "caution": "Some of these results are doubtful; see the notes after them.", "values": {"net_doping_per_cm3": [1e+18, 1e+19, 1e+20, 1e+21], "seebeck_coefficient_microvolt_per_K": {"300 K": [-406, -214, -72, -42], "600 K": [-509, -315, -155, -70], "900 K": [-508, -394, -221, -91]}, "seebeck_coefficient_with_scattering_by_density_of_states_microvolt_per_K": {"300 K": [-361, -173, -23, -21], "600 K": [-444, -248, -77, -54], "900 K": [-404, -306, -130, -72]}, "seebeck_coefficient_by_axis_microvolt_per_K": {"a": {"300 K": [-407, -214, -72, -42], "600 K": [-509, -315, -156, -70], "900 K": [-508, -395, -221, -91]}, "c": {"300 K": [-341, -149, -32, null], "600 K": [-429, -234, -75, null], "900 K": [null, null, null, null]}}, "conductivity_over_relaxation_time_1e18_per_ohm_m_s": {"300 K": [0.17, 1.6, 12, 110], "600 K": [0.14, 1.4, 12, 110], "900 K": [0.14, 1.2, 12, 110]}, "conductivity_over_relaxation_time_by_axis_1e18_per_ohm_m_s": {"a": {"300 K": [0.25, 2.5, 19, 170], "600 K": [0.21, 2.1, 18, 170], "900 K": [0.21, 1.9, 17, 160]}, "c": {"300 K": [0.003, 0.024, 0.078, null], "600 K": [0.0014, 0.013, 0.066, null], "900 K": [0.00089, 0.0079, null, null]}}, "undoped_seebeck_coefficient_microvolt_per_K": {"600 K": 35, "900 K": -13}, "undoped_seebeck_coefficient_with_scattering_by_density_of_states_microvolt_per_K": {"600 K": 111, "900 K": 98}, "undoped_seebeck_coefficient_by_axis_microvolt_per_K": {"a": {"600 K": 36, "900 K": -13}, "c": {"600 K": -813, "900 K": null}}, "undoped_conductivity_over_relaxation_time_1e18_per_ohm_m_s": {"600 K": 0.0024, "900 K": 0.066}, "undoped_conductivity_over_relaxation_time_by_axis_1e18_per_ohm_m_s": {"a": {"600 K": 0.0036, "900 K": 0.098}, "c": {"600 K": 1.2e-05, "900 K": 0.00024}}, "undoped_carriers_of_each_sign_per_cm3": {"600 K": 8200000000000000.0, "900 K": 2.6e+17}, "fermi_level_above_the_conduction_band_bottom_eV": {"300 K": [-0.06, 0.01, 0.13, 0.42], "600 K": [-0.18, -0.06, 0.1, 0.41], "900 K": [-0.32, -0.14, 0.06, 0.4]}, "conductivity_mass_in_electron_masses": {"300 K": [0.16, 0.17, 0.23, 0.25], "600 K": [0.2, 0.2, 0.23, 0.26], "900 K": [0.23, 0.23, 0.24, 0.26]}, "seebeck_mass_in_electron_masses": {"300 K": [0.51, 0.5, 0.54, 1.4], "600 K": [0.56, 0.57, 0.69, 1.2], "900 K": [0.71, 0.72, 0.82, 1.1]}, "highest_power_factor_over_relaxation_time_1e10_W_per_m_K2_s": {"300 K": 20, "600 K": 56, "900 K": 97}, "doping_at_that_power_factor_per_cm3": {"300 K": 1e+21, "600 K": 8e+20, "900 K": 7e+20}, "seebeck_coefficient_at_that_power_factor_microvolt_per_K": {"300 K": -42, "600 K": -82, "900 K": -116}, "with_a_coefficient_of_at_least_100_microvolt_per_K": {"highest_power_factor_over_relaxation_time_1e10_W_per_m_K2_s": {"300 K": 8.1, "600 K": 52}, "doping_at_that_power_factor_per_cm3": {"300 K": 2e+19, "600 K": 5e+20}, "seebeck_coefficient_at_that_power_factor_microvolt_per_K": {"300 K": -163, "600 K": -101}}, "gap_of_these_bands_eV": 0.86}, "structure": {"cell": {"a": 4.657, "c": 13.226}, "sites": [["Sr", "1a", 0, 0, 0], ["Sr", "2h", 0.5, 0.5, 0.2523], ["Sn", "1b", 0, 0, 0.5], ["Te", "1c", 0.5, 0.5, 0], ["Te", "1d", 0.5, 0.5, 0.5], ["Te", "2g", 0, 0, 0.2547]], "relaxed_in": "r²SCAN+rVV10", "starting_structure": "a calculated one, made by putting other elements into a structure from the Materials Project or the Crystallography Open Database and relaxing it with the learned potential PET-OMat"}, "ground_state": {"method": "r²SCAN+rVV10", "program": "dft", "energy_above_hull_meV_per_atom": 24, "magnetic_order": "none"}, "notes_on_the_results": {"notes": ["The undoped crystal's own electrons and holes change the coefficient by 10 μV/K or more up to 10¹⁸ per cm³ at 900 K, and the second set's often at heavier doping and lower temperature too. Those values hang on the gap, and on giving electrons and holes the same relaxation time. r²SCAN usually makes a gap too narrow. HSE06 gives these bands a gap of 1.06 eV.", "The bands have a gap of 0.86 eV, against a gap of 1.00 eV without spin–orbit coupling.", "The sums count the calculated bands' states within 1.2 eV of the band edges, with BoltzTraP2's limit on the Fermi function's argument (fd._FD_XMAX) set to 60. For the second set, our script finds the mean squared velocity at each energy in bins of 0.005 meV, on up to eight randomly shifted k-meshes.", "BoltzTraP2 interpolated the bands from 740 k-points that symmetry leaves distinct, and misses further points near the edges by about 1 meV. The crystal's lattice planes lie up to 13.2 Å apart, so each k-point near a band edge was put on a line of 16 across the zone, at right angles to those planes. As a check, the sums were repeated with lines of half as many, and with a Fourier series that is smoother from one line to the next, each time with other random shifts. That changes the given tables of Seebeck coefficients and conductivities by 5% or less, with a coefficient's size taken as at least 86 μV/K and at most 500. Any that it changes by over 5%, or doesn't give, is null, as is an axis's coefficient wherever its conductivity is. So is any mass or power factor that rests on one, or itself changes by over 10%, or whose best doping isn't settled.", "The undoped values hang on the gap, and the coefficient above all on the assumption that electrons and holes have the same relaxation time. At 900 K the two sets disagree even in its sign, so the bands alone don't settle it. At 600 K they hold only for a perfect crystal, since a real one's defects can outnumber so few carriers. At 300 K so few carriers cross the gap that they aren't given.", "The values without an axis are for grains of all orientations side by side. It can conduct under 5% as well along c as it does at best, so the coefficient there is of little use, and a few carriers of the other sign can set it.", "The highest power factor is sought among the dopings of 10¹⁷ to 10²¹ per cm³ that give the coefficient the carriers' own sign, and leave the Fermi level within 0.5 eV of the gap. At 300 K it is still rising at one of those limits. At 300 and 600 K its coefficient is under 100 μV/K in size, so the carriers' own conduction of heat would leave a poor thermoelectric."]}, "run_times": {"this_property": ["r²SCAN single point, 2 runs (8 atoms): 8 s (32 k-points) and 12 s (128 k-points) on 4 vCPUs (AMD EPYC).", "r²SCAN single point with band energies, 4 runs (8 atoms, 100 k-points): from 9 s (bands at 7 k-points) to 21 s (bands at 63 k-points) on 4 vCPUs (AMD EPYC), summing to 49 s.", "r²SCAN+SOC single point with band energies, 4 runs (8 atoms, 100 k-points): from 15 s (bands at 24 k-points) to 40 s (bands at 146 k-points) on 16 vCPUs (AMD EPYC), summing to 1.8 min.", "r²SCAN+SOC single point with band energies, 2 runs (8 atoms, 100 k-points): 56 s (bands at 218 k-points) and 1.9 min (bands at 217 k-points) on 16 vCPUs (Intel Xeon).", "BoltzTraP2, band interpolation and Boltzmann transport, 3 runs (8 atoms, 7 bands): from 18 s to 33 s (both of those: 740 irreducible k-points) on 4 vCPUs (AMD EPYC), summing to 71 s.", "Together these used 83 vCPU-minutes."]}}